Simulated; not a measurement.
{"formula": "Li2Sn2S3", "space_group": "C2/m", "property": "refractive index and optical absorption", "method": {"name": "r²SCAN by independent particles, moved to HSE06's gap, without excitons, local fields, phonons or spin–orbit coupling", "program": "dft", "known_error": "In our tests on 54 crystals with direct gaps over 1.2 eV, it missed the refractive index measured below the gap by 3% on average, while Abbe numbers were about a quarter too high, and absorption near the edge was often only half the measured."}, "notes": ["Coordinates of k are in the reciprocal axes of the conventional cell."], "caution": "Some of these results are doubtful; see the notes after them.", "structure": {"cell": {"a": 13.277, "b": 4.094, "c": 6.424, "beta": 118.44}, "sites": [["Li", "4i", 0.1882, 0, 0.0487], ["Sn", "4i", 0.4063, 0, 0.6453], ["S", "2a", 0, 0, 0], ["S", "4i", 0.2294, 0, 0.7145]], "relaxed_in": "r²SCAN", "starting_structure": "a calculated one from the Alexandria database"}, "values": {"refractive_index_at_long_wavelengths": 2.97, "electronic_permittivity": 8.8, "refractive_index_at_589_nm": 3.58, "refractive_index_at_589_nm_by_polarisation": {"at 5° from a": 3.02, "along b": 3.78, "nearly perpendicular to the ab plane": 3.89}, "birefringence_at_long_wavelengths": 0.429, "birefringence_at_589_nm": 0.869, "abbe_number": null, "onset_of_direct_absorption_at_1_per_μm_eV": 1.53, "onset_above_band_gap_eV": 0.66, "onset_of_direct_absorption_at_10_per_μm_eV": 2.33, "direct_absorption_at_589_nm_per_μm": 3.5, "efficiency_of_an_ideal_solar_cell_0.5_μm_thick_by_direct_absorption_percent": 15.9}, "ground_state": {"method": "r²SCAN", "program": "dft", "energy_above_hull_meV_per_atom": 39, "magnetic_order": "none"}, "notes_on_the_results": {"notes": ["Every transition is moved up by 0.30 eV, which makes the least direct gap 1.22 eV, as in HSE06. The band gap in HSE06 is 0.87 eV, and without phonons nothing is absorbed between the two.", "The transition across r²SCAN's least direct gap, at the zone-boundary point k = (1, 0, 0), is weak: its Kane energy 2|p|²/m is 0.83 eV, as a mean over polarisations. The first transition at that point whose mean Kane energy is 1 eV or more lies 0.98 eV higher.", "Direct absorption that is under 1 per μm, but can still matter in a thick piece, begins at the least direct gap of 1.22 eV.", "Some polarisation reaches 1 per μm at 1.26 eV, and at 1.83 eV all of them do, a spread of 0.57 eV. The first polarisation lies at 10° from c and the last nearly perpendicular to the bc plane, 72° apart.", "Up to 8 eV, the mean ε₂, smoothed by 0.1 eV, has peaks of 12 at 3.2 eV and 14 at 3.9 eV.", "Light of 589 nm lies above the direct gap, so the index there is the real part of a complex one, which we haven't tested and which can change fast with the wavelength. The mean index rises by 0.3417 from 656 to 486 nm, for an Abbe number of 7.6, which doesn't count, since the crystal absorbs at or near those wavelengths.", "Sunlight (AM1.5G) offers 52.1 mA/cm² above the band gap of 0.87 eV, of which a film 500 nm thick on a mirror, with no reflection at its front, absorbs 30.3 by direct transitions. With only the radiative loss of a perfect absorber with that gap, a film's efficiency would be 15.9%. With so indirect a gap a real film also absorbs with a phonon's help, as silicon does, and could be far more efficient.", "The onsets share the error of HSE06's gap. In our tests on 27 semiconductors to which it gave under 1 eV, HSE06 missed the measured gap by 0.2 eV on average.", "The remaining notes are on the crystal's structure and ground state.", "At its size, the gap in r²SCAN is typically 20 to 40% too narrow, by our tests, and can be under half the real one."]}, "run_times": {"this_property": ["HSE06 single point with band energies (7 atoms, 135 k-points, bands at 1 k-point): 6 s on 16 vCPUs (AMD EPYC).", "r²SCAN single point with independent-particle optics (7 atoms, 225 k-points, 56 bands, k·p interpolation between the k-points): 31 s on 4 vCPUs (Intel Xeon).", "r²SCAN single point with independent-particle optics (7 atoms, 225 k-points, 1 k-point for the optics, 11 empty bands): 14 s on 4 vCPUs (Intel Xeon).", "Together these used 4.6 vCPU-minutes."]}}